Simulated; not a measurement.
{"formula": "Cd2SiO4", "space_group": "Fddd", "property": "the elastic constants, and the bulk, shear and Young's moduli", "method": {"name": "small strains, starting from the crystal as relaxed in vdW-DF3-opt2", "program": "VASP 6.6.1", "run_in": "vdW-DF3-opt2", "as_run": ["VASP strained the relaxed crystal, in vdW-DF3-opt2."], "by_quantity": ["bulk modulus: vdW-DF3-opt2, Hill's mean"], "in_general": "The cell is strained slightly along each independent direction, its atoms are relaxed, and the elastic constants are read from the stresses, in the ground state's own method and magnetic order. The moduli are Hill's means for a dense polycrystal at 0 K. They say how a perfect crystal gives at first, and nothing of when it yields or breaks. Our DFT code, VASP or ABINIT gives the forces and stresses, and our own scripts fit the constants to them. Outside our DFT code they also relax the atoms, and they correct VASP's stress for its cutoff."}, "notes": ["VASP strained the relaxed crystal, in vdW-DF3-opt2."], "values": {"bulk_modulus_in_GPa": 122, "shear_modulus_in_GPa": 41, "Young's_modulus_in_GPa": 112}, "structure": {"origin_choice": 2, "cell": {"a": 6.031, "b": 9.838, "c": 11.896}, "sites": [["Cd", "16f", 0.125, 0.4415, 0.125], ["Si", "8a", 0.125, 0.125, 0.125], ["O", "32h", 0.0306, 0.27, 0.4493]], "relaxed_in": "vdW-DF3-opt2", "starting_structure": "a calculated one from the Materials Project"}, "notes_on_the_results": {"notes": ["Elastic constants in GPa (atoms relaxed under strains of about 1%, x along a and y in the plane of a and b): C₁₁ = 184, C₁₂ = 66.6, C₁₃ = 130, C₂₂ = 153, C₂₃ = 78.7, C₃₃ = 269, C₄₄ = 21.3, C₅₅ = 52.7, C₆₆ = 39.5.", "A polycrystal, by Hill's mean: bulk modulus 122 GPa, shear modulus 41.5 GPa, Young's modulus 112 GPa, Poisson's ratio 0.35."]}, "run_times": {"this_calculation": ["The learned potential PET-OMat, finite-difference Hessian to precondition DFT's relaxation, 7 runs (14 atoms): 10 to 12 s each on 4 vCPUs (AMD EPYC), summing to 76 s.", "VASP, vdW-DF3-opt2 relaxation in a fixed cell for the elastic constants, 7 runs (14 atoms, 5×5×5 k-mesh): from 2.5 min (2 steps) to 7.0 min (3 steps) on 16 vCPUs, summing to 37 min.", "Together these used 10 vCPU-hours."]}}